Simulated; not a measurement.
{"formula": "BaAg2Sn2", "space_group": "C2/m", "property": "optical response and colour of a metal", "method": {"name": "r²SCAN", "program": "dft", "known_error": "In our tests on 21 metals, its reflectance near 633 nm missed the measured one by 4 percentage points in the median, but by 19 to 28 in copper, TiN and AuAl₂, and in an earlier test by 38 in VN."}, "notes": ["The spectrum is that of independent particles, without local fields or spin–orbit coupling. The free electrons' damping isn't calculated, but taken as 0.1 eV. The transitions between bands are smeared by 0.1 eV, and their lifetimes, which would smooth peaks and dips, are left out.", "A reflectance is a flat surface's at normal incidence, and the colour is that of its mirror reflection in daylight. They and ε are means over polarisations. The film is free-standing and has that mean ε, and the sunlight is AM1.5G. The sphere is far smaller than the wavelength, and a value for a range is a mean over photon energy.", "r²SCAN puts the filled d bands of Ag too high, so any transitions from them begin too low, in a true metal by some tenths of an eV.", "The lowest plasmon is taken as the first energy at which ε₁ rises through zero with an ε₂ under 2, or under 5 if that zero is sharp. The strongest peak of energy loss can lie far higher. Over 8 eV ε₁ often grazes zero, so the plasmon can be many eV wide, and another zero could have counted. Its energy hasn't been tested against measurement."], "values": {"unscreened_plasma_energy_of_free_electrons_eV": 5.14, "least_unscreened_plasma_energy_over_polarisations_eV": 4.64, "polarisation_of_plasmon_and_onset": "in the direction in which the crystal conducts best", "lowest_plasmon_eV": 10.11, "interband_onset_eV": null, "reflectance_percent": {"450 nm": 50, "550 nm": 44, "633 nm": 44, "650 nm": 43}, "permittivity_at_633_nm": {"ε1": 3.0, "ε2": 13}, "interband_ε2": {"0.5 eV": 17, "0.75 eV": 10, "1 eV": 10, "1.25 eV": 8.1, "1.5 eV": 7.9, "2 eV": 13, "3 eV": 9.6, "5 eV": 6.6}, "colour_CIELAB": {"L*": 73, "a*": 0, "b*": -5, "C*": 5}, "sunlight_absorbed_by_an_opaque_piece_percent": 47, "daylight_through_a_10_nm_film_percent": 33, "width_of_hyperbolic_range_eV": 0.0, "absorption_of_a_small_sphere_in_water_um2_per_um3": {"400 to 700 nm": 19, "700 to 1350 nm": 10}, "mean_interband_ε2_from_800_to_2500_nm": 10}, "structure": {"cell": {"a": 6.858, "b": 6.859, "c": 6.676, "beta": 120.55}, "sites": [["Ba", "2a", 0, 0, 0], ["Ag", "4h", 0, 0.2427, 0.5], ["Sn", "4i", 0.3792, 0, 0.7484]], "relaxed_in": "r²SCAN", "starting_structure": "a calculated one from the Alexandria database"}, "ground_state": {"method": "r²SCAN", "program": "dft", "energy_above_hull_meV_per_atom": 0, "magnetic_order": "none"}, "notes_on_the_results": {"notes": ["The free electrons' plasma energy is 5.14 eV (6.0 perpendicular to the ab plane, 4.6 along a and 4.6 along b). The plasmon is given for light polarised in the direction in which the crystal conducts best. With the transitions between bands, the lowest plasmon lies at 10.11 eV, where that polarisation's ε₁ rises through zero and ε₂, with the free electrons' part, is 1.3.", "Up to 8 eV, the mean ε₂ of the transitions between bands has a local peak of 15 at 2.5 eV. For light polarised in the direction in which the crystal conducts best, the ε₂ of the transitions between bands is already over 1 at 0.3 eV, the lowest energy that is looked at, so no onset is given. A clear window, in which it stays under 1 just above the plasmon, is looked for only where the plasmon lies under 5 eV.", "At 633 nm, by axis, ε is −1.5 + 15i perpendicular to the ab plane, 5.2 + 12i along a and 5.2 + 12i along b. Depending on the polarisation, the reflectance runs from 40 to 51%, a contrast of 11 points.", "Between 0.5 and 5 eV, a small sphere of it in water absorbs with its most prominent peak at 1.47 eV, where its cross-section for each volume is 14 μm² per μm³ and ε is −5.6 + 8.0i for the polarisation that absorbs most. By 5 eV that cross-section has risen further, to 77. The sphere's plasmon needs ε₁ near −3.5 and a small ε₂.", "From 1.35 eV to 2.69 eV, ε₁ is negative for one polarisation and positive for another, and that is the widest of several such stretches. But to count as hyperbolic it has to be larger in size than ε₂ in both, and no such range is 0.05 eV wide. Within that stretch it comes nearest at 1.51 eV, where ε is −4.0 + 8.5i perpendicular to the ab plane and 3.9 + 9.1i along a."]}, "run_times": {"this_property": ["r²SCAN single point with independent-particle optics (5 atoms, 512 k-points, 82 bands, k·p interpolation between the k-points): 2.1 min on 4 vCPUs (AMD EPYC)."]}}